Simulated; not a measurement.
{"formula": "SrCa3Ni8", "space_group": "R3m", "property": "magnetocrystalline anisotropy and orbital moments", "method": {"name": "r²SCAN with spin–orbit coupling, in the projected form, by second variation, summed by tetrahedra, without the spins' canting", "program": "dft", "known_error": "On 20 ferromagnetic metals in our tests, given their measured structures and orders, it had the measured easy direction for 16 and the anisotropy constant within a factor of two for 10, but another order can reverse its sign. r²SCAN has no unique form for spins that can tilt. On 60 random magnets with small cells, in the DFT code but with smearing, older PAW data and coarser k-meshes, the spin–orbit part in its multicollinear form, which we trust less, differed from the projected form's by a median of 21%, and had the other sign for 6."}, "notes": ["The anisotropy is for 0 K, and includes the dipolar energy. We haven't tested the orbital moments against measurements.", "An element's sites are numbered as they come in the structure."], "caution": "Some of these results are doubtful; see the notes after them.", "structure": {"cell": {"a": 5.075, "c": 24.914}, "sites": [["Sr", "3a", 0, 0, 0], ["Ca", "3a", 0, 0, 0.1258], ["Ca", "3a", 0, 0, 0.4998], ["Ca", "3a", 0, 0, 0.6238], ["Ni", "3a", 0, 0, 0.3117], ["Ni", "3a", 0, 0, 0.8127], ["Ni", "9b", 0.1662, 0.8338, 0.3975], ["Ni", "9b", 0.168, 0.832, 0.8942]], "relaxed_in": "r²SCAN", "starting_structure": "a calculated one from the Alexandria database"}, "values": {"anisotropy_constant_MJ_per_m3": 0.0037, "anisotropy_energy_meV_per_magnetic_atom": 0.0005, "easy_axis": "c", "direction_is_clear_of_the_k_point_error": false, "spin_magnetisation_T": 0.09, "orbital_moments_μB": {"spins along c": {"Ni1": 0.015, "Ni2": 0.018, "Ni3": 0.021, "Ni4": 0.021}, "spins along a": {"Ni1": 0.02, "Ni2": 0.023, "Ni3": 0.02, "Ni4": 0.019}}}, "ground_state": {"method": "r²SCAN", "program": "dft", "energy_above_hull_meV_per_atom": 47, "magnetic_order": "ferromagnetic", "kind_of_order_is_decided_in_this_method": false}, "notes_on_the_results": {"notes": ["Spin–orbit coupling is added to the collinear state by second variation. In r²SCAN the spin moments within atomic spheres are Ni1 0.22, Ni2 0.26, Ni3 0.24, Ni4 0.24 μB.", "The easy axis comes out as c. Spins at right angles to it, along a, cost 0.0005 meV per magnetic atom more, so K = 0.0037 MJ/m³, to within about 0.0091 from the k-points and how they are summed. K is too near its error, so which direction is easier isn't settled.", "In meV per magnetic atom, the energy along a less that along c is made of +0.0014 from spin–orbit coupling in second variation with smearing, −0.0008 from removing the smearing and +0.0000 from the dipolar fields between the atoms (without a sample's shape). Half the change in each element's spin–orbit energy is Sr +0.0003, Ca −0.0001, Ni +0.0012. That splits what two elements cause together equally between them, and would add up to the first part if second order were exact. The shares leave out what removing the smearing adds, so they are at best a rough guide to which element causes the anisotropy.", "Orbital moments are means over a site's atoms, projected on orthogonalised (Löwdin) atomic orbitals, in second variation, and positive where parallel to the atom's spin.", "The anisotropy field 2|K|/M would be 0.100 T and the hardness 0.73, but no field, magnetic hardness or energy product is given as a value, since K's sign isn't settled.", "The dipolar part is summed over the spin density of the run without spin–orbit coupling. It leaves out each atom's field on itself, taking an atom to be all the points that lie nearest to it.", "In its projected form, r²SCAN sees the spin density only along the direction that is being tested, so a tilt of the spins away from that direction has no exchange field. Symmetry lets the spins cant when they lie along some of these directions. The projected form leaves out the energy of that canting, which can exceed the whole anisotropy, and reverse its sign.", "The finest k-mesh has 2,048 points. The directions' energies are summed on it by tetrahedra, which have no smearing but converge more slowly with the k-mesh. The density, the spin and orbital moments and the elements' shares have a Gaussian smearing of 0.1 eV. The PAW data and the cutoff, of 528 eV, are the defaults of the DFT code.", "The remaining notes are on the crystal's structure and ground state.", "The magnetic order is undecided, since the lowest states are too close to rank with confidence. DFT often gives a metal weak moments that the real one lacks, so this one's may not be real."]}, "run_times": {"this_property": ["r²SCAN single point (12 atoms, 256 k-points, spin-polarised): 66 s on 4 vCPUs (Intel Xeon).", "NumPy and SciPy, dipolar sum over the spin density: 9 s on 4 vCPUs (Intel Xeon).", "r²SCAN single point with force-theorem magnetic anisotropy, continued from the converged state (12 atoms, 256 k-points, 2,048-point k-mesh for the non-self-consistent bands, spin-polarised): 12 min on 4 vCPUs (Intel Xeon).", "Together these used 52 vCPU-minutes."]}}